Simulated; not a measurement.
{"material": "ZrO2 with La on 6.25% of the cation sites and W on 3.12% of the cation sites, stress-free", "series": ["Fluorite oxides with 2 La on cation sites and 1 W on cation sites, in a cell of 32 formula units, stress-free: the host changes", "ZrO2 with 2 X on cation sites and 1 W on cation sites, in a cell of 32 formula units, stress-free: the element X changes", "ZrO2 with 2n La on cation sites and n W on cation sites, in a cell of 32 formula units, stress-free: the number n changes"], "method": "Plane-wave PAW DFT in our DFT code, with static nuclei, in a neutral periodic cell of 32 formula units, Zr29La2WO64. Structures were searched with the learned potential PET-MAD, which also proposed the steps, and relaxed on r²SCAN+rVV10's forces at the k-point (¼, ¼, ¼). Values in r²SCAN, PBEsol and LDA are each relaxed again in that functional, on its own lattice, and HSE06's are single points on the r²SCAN+rVV10 structures. Energies, gaps and charges are taken on four k-points that include Γ, after a search for lower electronic states, which also tries spin in the main method, and in the others if the gap is narrow. A gap is between the last filled and the first empty level there, a defect's included. The smooth cutoff is centred at 570 eV, or 510 eV in HSE06. The cell's edges are free and its angles held, but for the monoclinic phase's own. The polar phase's long axis is a, its polar and spacer layers alternate along b, and its polar axis is c. Space groups are those of the pure oxides. Each phase was tested for a plateau by relaxing its atoms further, towards 0.001 eV/Å, and then its cell if they moved, and any fall of over 0.5 meV per formula unit was kept. The cations are in one fixed quasi-random arrangement. Coordinations are Hoppe's effective ones, with their weighted bond lengths. The search for the tetragonal phase leans against forms in which Hf and Zr lose their eighth bond, and of two searches for a sevenfold phase, one that keeps it whole is preferred to one that half collapses. Two cells' levels are lined up by the mean electrostatic potential at their O atoms. There is no vibrational, surface or interface energy.", "known_errors": ["The checks against measurements give mean differences, for r²SCAN+rVV10 unless another method is named. Our marks were set beforehand. A value's is in brackets, and changes between compositions or stresses have to be within 50% of their size, with 80% going the right way.", "The polar phase's lattice constants, against measured ones of HfO2 with Ce, Y or Zr and of ZrO2: 0.6% off on 16 values (mark 1%). This met our marks.", "The HSE06 gap, against a film of Hf0.5Zr0.5O2: 6% too high on 1 value (mark 10%). This met our marks.", "The tetragonal phase's energy over the monoclinic's at 0 K, against the heats of that change in hot HfO2 and ZrO2: 28% too high on 2 values (mark 30%); the change is 98% off. This missed our marks.", "Whether the dopants with which one lab found a high remanent polarisation (Y, La, Sr, Ba, Nd, Sm and Er) favour polar over monoclinic HfO2, at 6.25%, more than those with a low one (Al, Ga, In, Mg, Co and Ni): 42 of 42 pairs go the right way. This met our marks. The order within either group wasn't tested.", "Which way HfO2's phases move with more Y, Sr, Ba, Mg or Ce, against experiment: 5 of 6 go the right way. This met our marks. The wrong one is Mg's.", "Other dopants weren't checked, nor the effects of vacancies or strain.", "VASP's r²SCAN+rVV10 differs by 6% on 23 energies (of 36 meV per formula unit on average).", "In undoped crystals, on 33 energies (of 47 meV per formula unit on average), the differences from the RPA are 6% for r²SCAN+rVV10, 33% for r²SCAN, 13% for PBEsol, 35% for LDA and 50% for HSE06.", "A doped cell's stress-free phases are searched twice, the second time harder. So a lower form may remain.", "Another quasi-random arrangement of the dopants changed 84 energies between phases by 24% on average, and 28 meV per formula unit at most."], "energy_over_the_polar_phase_meV_per_formula_unit": {"monoclinic (P2₁/c)": {"r²SCAN+rVV10": -14.1, "r²SCAN": -28.5, "PBEsol": -32.2, "LDA": -18.9, "HSE06": -39.0, "methods_agree_on_the_sign": "yes"}, "antipolar orthorhombic (Pbca)": {"r²SCAN+rVV10": -15.0, "r²SCAN": -9.0, "PBEsol": -11.9, "LDA": -15.0, "HSE06": -6.6, "methods_agree_on_the_sign": "yes"}, "tetragonal (P4₂/nmc)": {"r²SCAN+rVV10": -9.3, "r²SCAN": -5.2, "PBEsol": -7.8, "LDA": -21.1, "HSE06": -5.0, "methods_agree_on_the_sign": "yes"}}, "lowest_of_these": {"r²SCAN+rVV10": "antipolar or monoclinic (within 2 meV)", "r²SCAN": "monoclinic", "PBEsol": "monoclinic", "LDA": "tetragonal", "HSE06": "monoclinic"}, "r²SCAN+rVV10_over_the_polar_phase_in_two_other_quasi_random_arrangements_searched_once_meV_per_formula_unit": [{"monoclinic": -20.5, "antipolar": -15.3, "tetragonal": -13.3}, {"monoclinic": -23.5, "antipolar": -9.6, "tetragonal": 0.5}], "changes": {"from": "ZrO2, stress-free", "the monoclinic (P2₁/c) phase's energy over the polar phase's, in meV per formula unit": {"r²SCAN+rVV10": 20.1, "r²SCAN": 21.9, "PBEsol": 20.5, "LDA": 20.6, "HSE06": 23.7, "methods_agree_on_the_sign": "yes"}, "the antipolar orthorhombic (Pbca) phase's energy over the polar phase's, in meV per formula unit": {"r²SCAN+rVV10": -1.2, "r²SCAN": 1.0, "PBEsol": -0.7, "LDA": -1.8, "HSE06": 0.8, "methods_agree_on_the_sign": "too close to tell"}, "the tetragonal (P4₂/nmc) phase's energy over the polar phase's, in meV per formula unit": {"r²SCAN+rVV10": -36.1, "r²SCAN": -35.6, "PBEsol": -33.8, "LDA": -31.2, "HSE06": -36.7, "methods_agree_on_the_sign": "yes"}, "the polar phase's gap, in eV": {"r²SCAN+rVV10": -1.4, "r²SCAN": -1.31, "PBEsol": -1.24, "LDA": -1.31, "HSE06": -1.47, "methods_agree_on_the_sign": "yes"}, "the polar phase's last filled and first empty levels, in eV": {"HSE06": [0.05, -1.41]}}, "phases": {"polar orthorhombic (Pca2₁)": {"search": "PET-MAD relaxed 51 starts, of which 51 kept this phase, and r²SCAN+rVV10 refined 5.", "r²SCAN+rVV10": {"a_b_c_A": [5.3, 5.102, 5.119], "volume_per_cation_site_A3": 34.61, "by_element": {"La": {"coordination": 6.8, "bond_A": 2.377, "bader_charge_e": 2.15}, "Zr": {"coordination": 6.6, "bond_A": 2.147, "bader_charge_e": 2.69}, "W": {"coordination": 5.9, "bond_A": 1.955, "bader_charge_e": 3.12}, "O": {"coordination": 3.3, "bond_A": 2.14, "bader_charge_e": -1.33}}, "mean_anion_shifts_from_fluorite_A": {"tetragonal_along_a": 0.356, "polar_along_c": 0.278, "antipolar_along_c": 0.27}, "rms_shift_from_the_pure_phase_A": 0.12}, "r²SCAN": {"a_b_c_A": [5.343, 5.116, 5.138]}, "PBEsol": {"a_b_c_A": [5.284, 5.091, 5.107]}, "LDA": {"a_b_c_A": [5.237, 5.056, 5.067]}, "gap_eV": {"r²SCAN+rVV10": 3.0, "r²SCAN": 3.09, "PBEsol": 2.63, "LDA": 2.59, "HSE06": 4.05}}, "monoclinic (P2₁/c)": {"search": "PET-MAD relaxed 51 starts, of which 51 kept this phase, and r²SCAN+rVV10 refined 5.", "r²SCAN+rVV10": {"a_b_c_A": [5.303, 5.16, 5.265], "angles_deg": [90.0, 90.0, 98.7], "volume_per_cation_site_A3": 35.61, "by_element": {"La": {"coordination": 6.7, "bond_A": 2.359, "bader_charge_e": 2.14}, "Zr": {"coordination": 6.7, "bond_A": 2.145, "bader_charge_e": 2.68}, "W": {"coordination": 5.9, "bond_A": 1.957, "bader_charge_e": 3.12}, "O": {"coordination": 3.3, "bond_A": 2.141, "bader_charge_e": -1.33}}}, "r²SCAN": {"a_b_c_A": [5.373, 5.191, 5.248], "angles_deg": [90.0, 90.0, 99.0]}, "PBEsol": {"a_b_c_A": [5.322, 5.163, 5.24], "angles_deg": [90.0, 90.0, 99.3]}, "LDA": {"a_b_c_A": [5.252, 5.118, 5.213], "angles_deg": [90.0, 90.0, 99.1]}, "gap_eV": {"r²SCAN+rVV10": 2.98, "r²SCAN": 2.99, "PBEsol": 2.58, "LDA": 2.56, "HSE06": 4.01}, "last_filled_and_first_empty_levels'_shifts_from_the_polar_phase_eV": {"HSE06": [-0.02, -0.06]}}, "antipolar orthorhombic (Pbca)": {"search": "PET-MAD relaxed 51 starts, of which 51 kept this phase, and r²SCAN+rVV10 refined 2.", "r²SCAN+rVV10": {"a_b_c_A": [5.282, 5.071, 5.118], "volume_per_cation_site_A3": 34.27, "by_element": {"La": {"coordination": 6.9, "bond_A": 2.384, "bader_charge_e": 2.15}, "Zr": {"coordination": 6.7, "bond_A": 2.151, "bader_charge_e": 2.69}, "W": {"coordination": 6.5, "bond_A": 1.979, "bader_charge_e": 3.14}, "O": {"coordination": 3.3, "bond_A": 2.144, "bader_charge_e": -1.33}}}, "r²SCAN": {"a_b_c_A": [5.292, 5.085, 5.134]}, "PBEsol": {"a_b_c_A": [5.268, 5.061, 5.106]}, "LDA": {"a_b_c_A": [5.23, 5.025, 5.064]}, "gap_eV": {"r²SCAN+rVV10": 2.98, "r²SCAN": 2.99, "PBEsol": 2.61, "LDA": 2.58, "HSE06": 4.03}, "last_filled_and_first_empty_levels'_shifts_from_the_polar_phase_eV": {"HSE06": [-0.06, -0.08]}}, "tetragonal (P4₂/nmc)": {"search": "PET-MAD relaxed 51 starts, of which 51 kept this phase, and r²SCAN+rVV10 refined 3.", "r²SCAN+rVV10": {"a_b_c_A": [5.124, 5.231, 5.124], "volume_per_cation_site_A3": 34.33, "by_element": {"La": {"coordination": 7.8, "bond_A": 2.415, "bader_charge_e": 2.16}, "Zr": {"coordination": 6.6, "bond_A": 2.152, "bader_charge_e": 2.69}, "W": {"coordination": 4.4, "bond_A": 1.84, "bader_charge_e": 3.1}, "O": {"coordination": 3.2, "bond_A": 2.143, "bader_charge_e": -1.34}}, "rms_shift_from_the_pure_phase_A": 0.16, "share_of_Hf_and_Zr_with_eight_bonds_of_those_that_vacancies_allow": 1}, "r²SCAN": {"a_b_c_A": [5.135, 5.259, 5.135]}, "PBEsol": {"a_b_c_A": [5.111, 5.208, 5.111]}, "LDA": {"a_b_c_A": [5.073, 5.142, 5.073]}, "gap_eV": {"r²SCAN+rVV10": 3.41, "r²SCAN": 3.44, "PBEsol": 3.03, "LDA": 2.98, "HSE06": 4.48}, "last_filled_and_first_empty_levels'_shifts_from_the_polar_phase_eV": {"HSE06": [-0.15, 0.28]}}, "non-polar orthorhombic (Pbcn)": {"search": "PET-MAD relaxed 27 starts, of which 0 kept this phase, and r²SCAN+rVV10 refined 2.", "not_found": "In r²SCAN+rVV10 it relaxed to a structure nearer to the tetragonal phase. It ended 0.16 Å rms from the pure tetragonal phase, with 0 atoms over 0.7 Å from its sites, and 8% of the way to the polar phase. That end lies at -9.3 meV per formula unit from the polar phase."}}, "r²SCAN+rVV10_structure_of_the_polar_phase": {"cell_A": [[10.601, 0.0, 0.0], [0.0, 10.204, 0.0], [0.0, 0.0, 10.238]], "fractional_positions": {"La": "0.0067 0.0023 0.0014; 0.5056 0.4996 0.5022", "Zr": "0.0160 0.0087 0.5010; 0.9860 0.2456 0.2538; 0.9864 0.2438 0.7482; 0.0146 0.5084 0.9985; 0.0138 0.5099 0.5000; 0.9810 0.7430 0.2558; 0.9826 0.7397 0.7458; 0.2365 0.0098 0.2499; 0.2355 0.0098 0.7477; 0.2625 0.2404 0.9931; 0.2669 0.2350 0.4975; 0.2350 0.5109 0.7509; 0.2724 0.7434 0.9985; 0.2619 0.7480 0.5048; 0.5173 0.0090 0.0003; 0.5157 0.0042 0.4999; 0.4920 0.2364 0.2497; 0.4847 0.2386 0.7529; 0.5163 0.5073 0.9992; 0.4876 0.7447 0.2483; 0.4869 0.7440 0.7509; 0.7369 0.0105 0.2509; 0.7347 0.0094 0.7490; 0.7656 0.2468 0.0028; 0.7693 0.2404 0.5020; 0.7351 0.5111 0.2487; 0.7356 0.5081 0.7512; 0.7647 0.7382 0.9960; 0.7622 0.7413 0.5001", "W": "0.2320 0.5114 0.2488", "O": "0.1403 0.1574 0.1338; 0.1187 0.1446 0.3771; 0.1341 0.1422 0.6235; 0.1272 0.1555 0.8681; 0.0727 0.4229 0.1917; 0.1931 0.4160 0.4116; 0.0733 0.4080 0.6734; 0.1838 0.4120 0.9309; 0.1490 0.6360 0.1323; 0.1119 0.6403 0.3735; 0.1323 0.6433 0.6243; 0.1155 0.6427 0.8774; 0.0784 0.9009 0.1986; 0.1850 0.9125 0.4355; 0.0676 0.9081 0.6797; 0.1955 0.9019 0.9194; 0.3847 0.1187 0.1241; 0.3677 0.0898 0.3757; 0.3840 0.1104 0.6233; 0.3678 0.1036 0.8750; 0.3106 0.3683 0.1832; 0.4267 0.3149 0.4173; 0.3239 0.3501 0.6673; 0.4298 0.3402 0.9318; 0.3845 0.6033 0.1301; 0.3433 0.6122 0.3613; 0.3731 0.6194 0.6353; 0.3687 0.6063 0.8789; 0.3249 0.8476 0.1729; 0.4367 0.8309 0.4318; 0.3225 0.8500 0.6751; 0.4408 0.8383 0.9311; 0.6363 0.1426 0.1247; 0.6167 0.1391 0.3738; 0.6355 0.1442 0.6243; 0.6122 0.1438 0.8772; 0.5660 0.4064 0.1798; 0.6945 0.3982 0.4170; 0.5749 0.4033 0.7026; 0.6855 0.4130 0.9379; 0.6332 0.6424 0.1234; 0.6232 0.6527 0.3687; 0.6385 0.6489 0.6326; 0.6173 0.6437 0.8765; 0.5701 0.9105 0.1799; 0.6844 0.9112 0.4307; 0.5668 0.9119 0.6802; 0.6856 0.9116 0.9293; 0.8759 0.1215 0.1378; 0.8694 0.1076 0.3788; 0.8878 0.1066 0.6267; 0.8548 0.1222 0.8684; 0.8285 0.3547 0.1744; 0.9428 0.3391 0.4321; 0.8229 0.3449 0.6749; 0.9395 0.3404 0.9310; 0.8886 0.6140 0.1238; 0.8653 0.6052 0.3756; 0.8842 0.6065 0.6227; 0.8669 0.5940 0.8750; 0.8239 0.8502 0.1700; 0.9317 0.8402 0.4298; 0.8176 0.8441 0.6756; 0.9243 0.8208 0.9158"}}, "run_times": ["one phase's search with PET-MAD, and its r²SCAN+rVV10 relaxations in our DFT code, 20 runs (96 atoms): 137 to 625 s each on 8 vCPUs (AMD EPYC, AMD EPYC 9755, Intel Xeon).", "tighter r²SCAN+rVV10 relaxations of the phases in our DFT code, 12 runs (96 atoms): 44 to 84 s each on 8 vCPUs (AMD EPYC 9755).", "r²SCAN+rVV10 single points in our DFT code, with a search for lower electronic states and Bader charges (96 atoms): 1,903 s on 8 vCPUs (AMD EPYC 9755).", "the phases, bands and saddle relaxed again in r²SCAN, in our DFT code, with steps from PET-MAD (96 atoms): 2,482 s on 8 vCPUs (AMD EPYC 9755).", "tighter r²SCAN relaxations of the phases in our DFT code (96 atoms): 199 s on 8 vCPUs (AMD EPYC 9755).", "r²SCAN single points in our DFT code, with a search for lower electronic states (96 atoms): 688 s on 8 vCPUs (AMD EPYC 9755).", "the phases, bands and saddle relaxed again in PBEsol, in our DFT code, with steps from PET-MAD (96 atoms): 1,668 s on 8 vCPUs (AMD EPYC 9755).", "tighter PBEsol relaxations of the phases in our DFT code (96 atoms): 202 s on 8 vCPUs (AMD EPYC 9755).", "PBEsol single points in our DFT code, with a search for lower electronic states (96 atoms): 172 s on 8 vCPUs (AMD EPYC 9755).", "the phases, bands and saddle relaxed again in LDA, in our DFT code, with steps from PET-MAD (96 atoms): 2,095 s on 8 vCPUs (AMD EPYC 9755).", "tighter LDA relaxations of the phases in our DFT code (96 atoms): 130 s on 8 vCPUs (AMD EPYC 9755).", "LDA single points in our DFT code, with a search for lower electronic states (96 atoms): 156 s on 8 vCPUs (AMD EPYC 9755).", "HSE06 single points in our DFT code, with a search for lower electronic states (96 atoms): 59 s on one H100.", "r²SCAN+rVV10 single points in our DFT code, with a search for lower electronic states, 2 runs (96 atoms): 182 s each on 8 vCPUs (AMD EPYC 9755)."]}